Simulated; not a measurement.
{"formula": "YPd5Ga7", "space_group": "Imm2", "property": "orbital make-up of the electronic states", "method": {"name": "r²SCAN, with Löwdin's projections of the states", "program": "our DFT code", "known_error": "In our tests on 61 crystals, our DFT code and VASP agreed within 0.05 eV on a centre and 1 point on a share nine times in ten, but another choice of orbitals often changes a share by 10 to 60% of itself, and typically moves a centre by 0.1 eV, or by 0.3 for an early metal's d and 0.7 for a metal's p."}, "notes": ["Our DFT code projects the states on free atoms' orbitals, made orthogonal by Löwdin's method, and our own script averages over energy, so counts and shares are approximate.", "A shell's centre is the mean energy of the middle 80% of its filled states, over all its element's atoms, and its marks are the means around their 10% and 90% points. Its count includes its share of the bonds, so a formally empty shell has one too.", "Energies are from the Fermi level, and states are counted down to −12 eV, or −17 for Y 4d, Ga 4s and Ga 4p. A shell may have gaps between its marks, so its centre is a mean and needn't be a level. Weight in a distant band can pull a mark far out, and the centre too.", "Densities of states are of both spins, and are converged to about 5%, except beside narrow peaks and in dips. Those at the Fermi level are averaged over about 0.1 eV, so beside a steep edge they take in its tail.", "The rest of the states lies in shells that aren't named, such as most elements' outer s, or in no orbital, as between the atoms. Most metals' empty p shells aren't projected on, so their neighbours' counts and shares take in part of that weight.", "The d shell of Y is wide enough to take in part of the neighbours' states, so its weight in the filled states and at the Fermi level can be too high."], "values": {"filled_shells": {"Y 4d": {"electrons_per_atom": 2.0, "centre_eV": -2.72, "lower_mark_eV": -7.1, "upper_mark_eV": -0.3}, "Pd 4d": {"electrons_per_atom": 9.2, "centre_eV": -3.62, "lower_mark_eV": -5.6, "upper_mark_eV": -1.9}, "Ga 4s": {"electrons_per_atom": 1.1, "centre_eV": -6.66, "lower_mark_eV": -9.8, "upper_mark_eV": -1.9}, "Ga 4p": {"electrons_per_atom": 2.1, "centre_eV": -3.71, "lower_mark_eV": -8.2, "upper_mark_eV": -0.6}}, "states_at_the_fermi_level_per_eV_per_atom": 0.33, "mean_states_per_eV_per_atom_in_ranges_from_the_fermi_level": {"−1.5 to 0 eV": 0.43, "−0.3 to 0 eV": 0.38, "0 to 0.3 eV": 0.33, "0 to 1.5 eV": 0.31}, "shares_at_the_fermi_level_percent": {"Ga 4p": 41, "Pd 4d": 32, "Y 4d": 16, "Ga 4s": 7, "the rest": 4}, "states_at_the_fermi_level_per_eV_per_atom_of_its_element": {"Y 4d": 0.67, "Pd 4d": 0.27, "Ga 4s": 0.043, "Ga 4p": 0.25}}, "structure": {"cell": {"a": 5.466, "b": 9.098, "c": 8.53}, "sites": [["Y", "2a", 0, 0, 0], ["Pd", "2b", 0, 0.5, 0.2689], ["Pd", "8e", 0.2488, 0.2702, 0.7482], ["Ga", "2a", 0, 0, 0.365], ["Ga", "2a", 0, 0, 0.6556], ["Ga", "2b", 0, 0.5, 0.7398], ["Ga", "4d", 0, 0.3075, 0.4885], ["Ga", "4d", 0, 0.3443, 0.0152]], "relaxed_in": "r²SCAN", "starting_structure": "a calculated one from the Alexandria database"}, "ground_state": {"method": "r²SCAN", "program": "our DFT code", "energy_above_hull_meV_per_atom": 81, "magnetic_order": "none"}, "notes_on_the_results": {"notes": ["Within 1.5 eV of the Fermi level the density of states, per eV and atom and averaged over about 0.1 eV, is highest (0.54) at −0.85 eV. Within 1.5 eV of the Fermi level it is lowest (0.22) at +1.35 eV."]}, "run_times": {"this_property": ["Our DFT code, r²SCAN single point with density of states (13 atoms, 8×8×8 k-mesh, 14×14×14 k-mesh for the density of states): 86 s on 16 vCPUs (AMD EPYC)."]}}